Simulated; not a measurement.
{"formula": "Ca(BH4)2", "space_group": "Fddd", "property": "electric field gradients and quadrupole couplings", "method": {"name": "r²SCAN", "program": "dft", "known_error": "In our tests on 74 crystals, 83 quadrupole couplings of various elements lay typically 10% from the measured ones, and within 25% four times in five, though small ones can be far off."}, "notes": ["The gradients are for atoms at rest. Vzz is the tensor's principal value of largest size. A coupling is the size of eQVzz/h, for the isotope's tabulated quadrupole moment Q (Stone, IAEA, INDC(NDS)-0833, 2021). A site's number counts its element's sites in the structure's order.", "Our tests had no ²H.", "The remaining notes are on the crystal's structure and ground state.", "The gap in r²SCAN is typically 20 to 30% too narrow, by our tests."], "caution": "Some of these results are doubtful; see the notes after them.", "values": {"sites": {"Ca": {"Vzz_1e21_V_per_m2": -0.78, "asymmetry": 0.54, "isotope": "43Ca", "quadrupole_coupling_size_MHz": 0.773, "highest_NQR_line_MHz": 0.161}, "B": {"Vzz_1e21_V_per_m2": -0.24, "asymmetry": 0.82, "Vzz_axis": "at 36° to the line to its nearest atom, an H", "isotope": "11B", "quadrupole_coupling_size_MHz": 0.239, "highest_NQR_line_MHz": 0.132}, "H1": {"Vzz_1e21_V_per_m2": 1.71, "asymmetry": 0.16, "isotope": "2H", "quadrupole_coupling_size_MHz": 0.118, "highest_NQR_line_MHz": 0.093}, "H2": {"Vzz_1e21_V_per_m2": 1.85, "asymmetry": 0.15, "isotope": "2H", "quadrupole_coupling_size_MHz": 0.128, "highest_NQR_line_MHz": 0.101}}}, "structure": {"origin_choice": 2, "cell": {"a": 7.351, "b": 8.746, "c": 12.969}, "sites": [["Ca", "8a", 0.125, 0.125, 0.125], ["B", "16g", 0.125, 0.125, 0.3487], ["H", "32h", 0.0119, 0.3719, 0.205], ["H", "32h", 0.1108, 0.0126, 0.4031]], "relaxed_in": "r²SCAN", "starting_structure": "a calculated one from the Materials Project"}, "ground_state": {"method": "r²SCAN", "program": "dft", "energy_above_hull_meV_per_atom": 0, "magnetic_order": "none"}, "notes_on_the_results": {"notes": ["By Löwdin's projections, B's p orbital along the axis of Vzz holds 0.94 electrons, and the two across it 0.91 each on average. These counts move charge from anions to cations, so they compare only between sites with like neighbours, and to about 0.03 electron. In our tests an imbalance of under 0.2 electron followed the gradient poorly.", "Where the asymmetry is near 1, Vzz's sign and axis say little.", "The remaining notes are on the crystal's structure and ground state.", "The crystal's relaxation began in space group Fdd2 with 22 atoms in the primitive cell, and ended within 0.03 Å of the higher symmetry of space group Fddd."]}, "run_times": {"this_property": ["r²SCAN single point with electric field gradients (22 atoms, 189 k-points): 10 s on 4 vCPUs (AMD EPYC).", "r²SCAN single point (22 atoms, 189 k-points): 14 s on 4 vCPUs (AMD EPYC).", "Together these used 96 vCPU-seconds."]}}